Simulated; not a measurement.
{"material": "amorphous Hf₈₄Sr₁₆ oxide", "family": "amorphous high-κ oxides", "design": {"base": "Hf", "second": "Sr", "second_percent": 16, "third": null, "third_percent": 0, "fourth": null, "fourth_percent": 0, "nitrogen": 0}, "nominal_atomic_percent": {"Hf": 29.58, "O": 64.79, "Sr": 5.63}, "method": "One cell of this glass, which learned potentials quenched from the melt and DFT then relaxed. One cell's values scatter about the glass's. Springs kept the hot anions from pairing. So fast a quench leaves more disorder than a real glass has, and the composition may really crystallise or unmix. VASP then calculated the cells in r²SCAN+rVV10 at one k-point, without spin. A cell counts as relaxed if no force is over 0.15 eV/Å. A learned potential proposes how the ions follow a strain or a field, and directions in which it slides are pinned. That can leave one cell's modulus a fifth too high. The moduli are Voigt's averages, an upper bound. Neighbours are counted within 1.32 times the cation's usual distance to its three nearest anions, and their means are over the cations. The mean bond length averages each kind of bond's median. The formation energy is from the elements' crystals and molecules, whose runs had their own cutoff and k-meshes, with no correction. The electrons' responses are plain r²SCAN's. The spectrum is of independent electrons on a finer mesh, with the empty bands raised by HSE06's shift. Tauc's line is fitted where α is 30,000 to 200,000 per cm, and no gap is given where it ends well below the cells' lowest transitions. The index is at 633 nm, from ε∞ in a finite field, with that spectrum's dispersion.", "check_against_measurements": {"summary": "Against measurements on dense films and bulk glasses of oxides and oxynitrides, this method's mean error, and its root-mean-square error in a change, were: density 1% low and 5% (45 cases); Young's modulus 18% low and 21% (29 cases); index 1% high and 3% (34 cases); dielectric constant κ 3% low and 37% (76 cases); Tauc gap 13% low and 23% (31 cases, and 1 with no value). Over amorphous materials of all sorts, they were 1% high and 2% for 50 bond lengths, and 1% high and 13% for 53 coordination numbers. No formation energy or thermal conductivity was compared.", "properties": {"density": {"bar": "met", "least_change_taken_as_resolved": "12%"}, "Young's modulus": {"bar": "missed, with an error in a change of 21% (23% among films), against a bar of 11% and 64% for predicting no change", "least_change_taken_as_resolved": "26%"}, "refractive index": {"bar": "missed, with an error in a change of 4.1% among films, against a bar of 3.5% and 19% for predicting no change", "least_change_taken_as_resolved": "7%"}, "dielectric constant κ": {"bar": "missed, with an error in a change of 37% (45% among films), against a bar of 15% and 90% for predicting no change", "least_change_taken_as_resolved": "57%"}, "Tauc gap": {"bar": "missed, with an error in a change of 23%, against a bar of 9% and 39% for predicting no change", "least_change_taken_as_resolved": "26%"}, "mean bond length": {"bar": "missed, with an error in a change of 2.7% among films, against a bar of 2% and 22% for predicting no change", "least_change_taken_as_resolved": "4%"}, "mean coordination number": {"bar": "missed, with an error in a change of 13% (15% among films), against a bar of 10% and 69% for predicting no change", "least_change_taken_as_resolved": "17%"}}}, "atoms_in_the_cell": {"Hf": 30, "O": 66, "Sr": 6}, "density_g_per_cm3": 8.45, "youngs_modulus_gpa": 113.787, "mean_coordination": 6.5, "mean_bond_length_angstrom": 2.21, "formation_energy_ev_per_atom": -3.672, "static_dielectric_constant": 18.764, "refractive_index": 2.014, "tauc_gap_ev": 5.409, "bulk_modulus_gpa": 107.061, "shear_modulus_gpa": 43.008, "electronic_dielectric_constant": 3.941, "hse06_gap_between_levels_at_gamma_ev": 5.209, "failures": [], "structure_from_the_learned_potential": {"cubic_cell_side_angstrom": 11.137, "positions_angstrom": {"Hf": [[3.795, 2.611, 3.263], [10.165, 5.396, 6.755], [0.734, 6.518, 0.483], [6.447, 6.102, 2.389], [9.342, 0.487, 2.135], [1.58, 2.644, 0.937], [9.786, 9.492, 8.282], [6.861, 9.861, 6.298], [4.594, 0.85, 5.778], [6.712, 7.886, 8.878], [6.717, 9.806, 3.073], [3.078, 5.486, 2.087], [6.23, 4.081, 5.868], [5.618, 3.554, 0.609], [10.238, 9.68, 4.684], [0.463, 4.416, 9.461], [3.943, 9.611, 9.111], [8.842, 4.389, 1.004], [9.723, 1.306, 10.284], [4.241, 0.38, 0.789], [4.466, 8.26, 1.052], [7.884, 6.989, 5.313], [7.643, 4.985, 8.836], [2.907, 1.91, 8.966], [1.586, 11.031, 6.907], [0.946, 7.594, 8.118], [9.696, 3.58, 4.206], [6.122, 1.659, 8.769], [1.027, 1.024, 3.485], [10.464, 6.828, 3.199]], "O": [[5.036, 0.222, 9.909], [10.832, 3.645, 5.811], [1.579, 4.613, 0.399], [0.495, 9.354, 7.089], [8.07, 9.391, 9.253], [10.334, 0.263, 8.59], [4.874, 10.024, 2.061], [6.522, 0.627, 6.986], [7.978, 5.418, 6.743], [7.635, 10.649, 1.555], [2.345, 3.832, 8.921], [6.518, 5.767, 4.43], [9.01, 2.265, 0.945], [10.726, 7.863, 1.404], [10.183, 1.76, 3.634], [1.549, 1.807, 7.47], [10.296, 5.252, 10.964], [7.356, 4.076, 10.624], [3.354, 10.479, 6.253], [11.093, 8.598, 9.625], [4.93, 2.901, 9.962], [4.561, 4.993, 6.373], [3.33, 9.728, 0.049], [5.318, 1.841, 1.73], [2.842, 1.548, 4.793], [8.034, 1.558, 9.296], [1.252, 6.305, 9.681], [6.98, 4.137, 2.062], [1.209, 6.126, 2.539], [5.083, 5.569, 0.855], [2.927, 8.034, 8.296], [5.494, 9.342, 7.773], [6.475, 8.084, 1.78], [6.746, 3.346, 7.709], [9.581, 5.762, 4.792], [10.954, 10.419, 2.895], [8.142, 6.73, 9.708], [4.333, 1.837, 7.553], [8.002, 3.174, 5.054], [0.331, 1.19, 1.477], [8.365, 6.287, 1.815], [3.597, 3.57, 1.391], [4.318, 7.023, 2.797], [8.932, 10.11, 6.428], [10.142, 4.583, 2.538], [0.381, 0.138, 5.26], [2.84, 0.835, 2.27], [5.215, 2.6, 4.804], [9.783, 4.298, 8.433], [7.447, 7.976, 6.977], [5.961, 6.02, 8.586], [0.258, 8.054, 4.421], [0.218, 2.586, 10.319], [6.444, 8.431, 4.75], [8.911, 8.112, 3.933], [9.797, 10.807, 0.217], [2.716, 1.435, 10.936], [5.18, 8.196, 10.253], [3.552, 4.574, 3.805], [0.963, 5.625, 7.306], [5.818, 10.814, 4.687], [10.096, 7.351, 7.335], [8.514, 10.684, 3.892], [1.6, 2.953, 3.0], [2.749, 7.137, 0.638], [2.435, 10.92, 8.824]], "Sr": [[4.304, 7.059, 5.245], [2.301, 3.802, 6.145], [8.602, 8.483, 0.395], [0.904, 10.018, 0.497], [3.769, 5.791, 9.47], [9.007, 1.615, 6.809]]}}, "structure_relaxed_by_dft": {"cubic_cell_side_angstrom": 11.088, "positions_angstrom": {"Hf": [[3.765, 2.633, 3.249], [10.233, 5.448, 6.67], [0.68, 6.617, 0.299], [6.336, 6.069, 2.414], [9.265, 0.497, 2.19], [1.551, 2.62, 0.974], [9.82, 9.333, 8.311], [6.911, 9.862, 6.258], [4.594, 0.846, 5.745], [6.745, 7.884, 8.832], [6.652, 9.734, 3.097], [2.972, 5.489, 2.005], [6.184, 4.086, 5.886], [5.539, 3.578, 0.57], [10.184, 9.603, 4.686], [0.429, 4.282, 9.531], [4.008, 9.576, 9.077], [8.753, 4.359, 1.019], [9.657, 1.211, 10.275], [4.217, 0.378, 0.805], [4.428, 8.21, 1.021], [7.809, 6.948, 5.29], [7.722, 4.993, 8.796], [2.899, 1.863, 8.928], [1.62, 10.948, 6.867], [1.094, 7.531, 8.006], [9.602, 3.571, 4.237], [6.122, 1.688, 8.707], [1.005, 1.024, 3.518], [10.335, 6.757, 3.076]], "O": [[5.026, 0.277, 9.875], [10.774, 3.612, 5.824], [1.513, 4.59, 0.353], [0.539, 9.272, 7.066], [8.106, 9.371, 9.278], [10.381, 0.166, 8.658], [4.815, 9.965, 2.072], [6.528, 0.668, 6.939], [8.005, 5.412, 6.709], [7.529, 10.657, 1.599], [2.247, 3.766, 8.783], [6.41, 5.719, 4.453], [8.941, 2.238, 0.969], [10.618, 7.872, 1.349], [10.108, 1.744, 3.701], [1.529, 1.758, 7.417], [10.204, 5.233, 10.938], [7.306, 4.048, 10.557], [3.385, 10.389, 6.196], [0.113, 8.452, 9.692], [4.843, 2.937, 9.868], [4.485, 4.979, 6.465], [3.329, 9.696, 0.022], [5.262, 1.874, 1.712], [2.832, 1.501, 4.76], [8.048, 1.567, 9.208], [1.254, 6.142, 9.466], [6.884, 4.127, 2.05], [1.094, 6.121, 2.384], [5.017, 5.579, 0.824], [3.062, 7.974, 8.206], [5.573, 9.362, 7.761], [6.412, 8.033, 1.808], [6.708, 3.398, 7.727], [9.525, 5.739, 4.758], [10.893, 10.37, 2.93], [8.137, 6.719, 9.738], [4.327, 1.816, 7.513], [7.908, 3.144, 5.076], [0.286, 1.192, 1.54], [8.306, 6.245, 1.886], [3.528, 3.574, 1.37], [4.236, 6.996, 2.768], [8.985, 10.084, 6.476], [10.058, 4.51, 2.54], [0.359, 0.119, 5.278], [2.798, 0.871, 2.249], [5.149, 2.641, 4.812], [9.823, 4.348, 8.37], [7.561, 8.004, 6.956], [6.045, 6.042, 8.471], [0.174, 7.952, 4.382], [0.198, 2.468, 10.334], [6.348, 8.385, 4.8], [8.789, 8.082, 3.892], [9.725, 10.712, 0.319], [2.685, 1.421, 10.897], [5.242, 8.21, 10.221], [3.516, 4.605, 3.752], [1.139, 5.865, 6.805], [5.817, 10.797, 4.654], [10.102, 7.298, 7.474], [8.443, 10.618, 3.958], [1.573, 2.964, 3.032], [2.688, 7.141, 0.572], [2.48, 10.856, 8.766]], "Sr": [[4.122, 7.028, 5.252], [2.278, 3.761, 6.092], [8.486, 8.487, 0.456], [0.91, 9.993, 0.555], [3.83, 5.598, 9.097], [9.151, 1.555, 6.785]]}}, "run_times": ["melt and quench on the learned potential PET-MAD-S 1.6 (with VASP's single points, to correct its pressure), 6 runs (99 to 102 atoms): 3,892 to 6,742 s each on 4 vCPUs (AMD EPYC, Intel Xeon).", "r²SCAN+rVV10 relaxation in VASP, 6 runs (99 to 102 atoms): 213 to 1,034 s each on 16 vCPUs (AMD EPYC, Intel Xeon).", "r²SCAN response to a field in VASP, 4 runs (99 to 102 atoms): 940 to 4,740 s each on 16 vCPUs (AMD EPYC, Intel Xeon).", "r²SCAN+rVV10 force constants in VASP, 4 runs (99 to 102 atoms): 525 to 1,804 s each on 16 vCPUs (AMD EPYC, Intel Xeon).", "r²SCAN+rVV10 elastic constants in VASP, 6 runs (99 to 102 atoms): 926 to 1,604 s each on 16 vCPUs (AMD EPYC, Intel Xeon).", "HSE06 levels in VASP, 4 runs (99 to 102 atoms): 108 to 294 s each on 16 vCPUs (AMD EPYC, Intel Xeon).", "r²SCAN optical spectrum in VASP, 4 runs (99 to 102 atoms): 468 to 773 s each on 16 vCPUs (AMD EPYC, Intel Xeon)."]}